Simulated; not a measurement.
{"formula": "In3AsSe6", "space_group": "P-1", "property": "point defect", "of": {"defect": "interstitial Se"}, "method": {"name": "HSE06 supercell at one k-point, with the atoms held where r²SCAN+rVV10 left them after a search in PBEsol, and corrected for its size", "program": "VASP 6.6.1, with our DFT code for the band gap and the permittivities, and pydefect 0.10.1 for the correction", "known_error": "This sort of defect wasn't checked systematically, but donors' levels deeper than 0.1 eV were 0.3 eV from measured ones on average, and anion vacancies' 0.5 eV."}, "notes": ["Charges from +4 to −2 were calculated, in a supercell of 60 atoms whose images lie 12.1 Å apart. There, at one mean-value k-point, away from Γ, VASP relaxed 24 defect structures with PBEsol, and then, with r²SCAN+rVV10, the best at each charge that the defect held. A relaxation stops, often at its first step in the second functional, once it is predicted to gain under 4 meV more in the first or 8 meV in the second, and that gain is counted. One that runs out of steps may have up to 50 meV left. The size correction (after Kumagai and Oba) uses a static permittivity of 13.2 to 18.9 by axis.", "VASP then ran HSE06 on six of the defect's structures and on the perfect cell, with the atoms held. Those are the states that were stable in r²SCAN or might become so, and the hybrid hasn't tested any other charge. The valence-band top is the perfect cell's highest level, moved by r²SCAN's step from its k-point to the true top, and the gap of 1.4 eV is HSE06's by our DFT code.", "Only its likeliest places were calculated, so a lower one may have been missed. Only the nearest neighbours are listed, so longer bonds may be left out."], "caution": "The crystal's structure or ground state is in some doubt; see the notes after the results.", "structure": {"cell": {"a": 4.043, "b": 11.41, "c": 12.851, "alpha": 108.5, "beta": 92.4, "gamma": 102.27}, "sites": [["In", "2i", 0.0411, 0.1721, 0.1185], ["In", "2i", 0.2369, 0.6769, 0.2775], ["In", "2i", 0.347, 0.6409, 0.6429], ["As", "2i", 0.1261, 0.0899, 0.7663], ["Se", "2i", 0.0459, 0.192, 0.3383], ["Se", "2i", 0.2651, 0.5461, 0.4054], ["Se", "2i", 0.2572, 0.9506, 0.0939], ["Se", "2i", 0.2898, 0.3358, 0.8579], ["Se", "2i", 0.2704, 0.9144, 0.3806], ["Se", "2i", 0.3694, 0.6657, 0.8599]], "relaxed_in": "r²SCAN+rVV10", "starting_structure": "a calculated one from the Alexandria database"}, "values": {"host_band_gap_eV": 1.41, "stable_charges": [2, 0], "transition_levels": [{"charges": "+2/0", "above_valence_band_eV": 0.37, "below_conduction_band_eV": 1.04}]}, "ground_state": {"method": "r²SCAN+rVV10", "program": "our DFT code", "energy_above_hull_meV_per_atom": 35, "magnetic_order": "none"}, "notes_on_the_results": {"notes": ["As the Fermi level rises through the gap, the defect's charge goes from +2 to 0. (+2/0) lies 0.37 eV above the valence-band top and 1.04 eV below the conduction-band bottom. It takes more than one electron at once (negative U), and there the charge +1 lies 0.53 eV higher. No negative state was found to be stable in the gap (though the crossing (0/−1) lies only 0.15 eV inside the conduction band).", "Counting from the valence-band top, the study from r²SCAN+rVV10's energies, in the same gap, has (+2/0) at 0.30 eV.", "At a charge of 0, it has 1 Se at 2.40 Å and 1 As at 2.43 Å, and one Se atom has moved 1.4 Å away from it. At a charge of +2, it has 2 Se at 2.35 Å, and one Se atom has moved 0.8 Å away from it.", "The remaining notes are on the crystal's structure and ground state.", "The crystal's relaxation moved far from the starting structure.", "The crystal's strongest bonds, judged by their lengths, formed layers before its relaxation, and now form a three-dimensional network.", "At its size, the gap in r²SCAN+rVV10 is typically 20 to 40% too narrow, by our tests, and can be under half the real one."]}, "run_times": {"this_property": ["Our DFT code, r²SCAN single point, 2 runs (20 atoms): 23 s (20 k-points) and 40 s (90 k-points) on 4 vCPUs.", "Our DFT code, r²SCAN single point with band energies, 3 runs (20 atoms, 20 k-points): from 16 s (bands at 30 k-points) to 25 s (bands at 75 k-points) on 16 vCPUs, summing to 66 s.", "Our DFT code, r²SCAN single point with band energies, 2 runs (20 atoms): 33 s (48 k-points, bands at 4 k-points) and 1.9 min (20 k-points, bands at 61 k-points) on 4 vCPUs.", "Our DFT code, HSE06 single point with band energies (20 atoms, 24 k-points, bands at 6 k-points): 3.7 min on 32 vCPUs (AMD EPYC).", "Our DFT code, r²SCAN DFPT Γ-point phonons, permittivity and Born charges with their ground state (20 atoms, 32 k-points, further k-points of its own for the field's response): 5.3 min on 16 vCPUs (Intel Xeon).", "pydefect, finite-size charge corrections, 30 runs: 2 to 3 s each on 4 vCPUs, summing to 79 s.", "Its runs, timed or not, include those on the perfect crystal, and the semilocal search for the defect's structures."]}}